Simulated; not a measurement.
{"formula": "C10H10FN2O2V", "space_group": "C2/c", "property": "orbital make-up of the electronic states", "method": {"name": "r²SCAN+rVV10, with Löwdin's projections of the states", "program": "our DFT code", "known_error": "In our tests on 61 crystals, our DFT code and VASP agreed within 0.05 eV on a centre and 1 point on a share nine times in ten, but another choice of orbitals often changes a share by 10 to 60% of itself, and typically moves a centre by 0.1 eV, or by 0.3 for an early metal's d and 0.7 for a metal's p."}, "notes": ["Our DFT code projects the states on free atoms' orbitals, made orthogonal by Löwdin's method, and our own script averages over energy, so counts and shares are approximate.", "A shell's centre is the mean energy of the middle 80% of its filled states, over all its element's atoms, and its marks are the means around their 10% and 90% points. Its count includes its share of the bonds, so a formally empty shell has one too.", "What a shell has below the lowest energy that is counted, as in the 2s bands of N, O and F, is left out, so its count can be short.", "Energies are from the valence-band top, and states are counted down to −12 eV. A shell may have gaps between its marks, so its centre is a mean and needn't be a level. Weight in a distant band can pull a mark far out, and the centre too.", "The shares of the highest filled and the lowest empty state are means over any states that are degenerate with them. Those within 0.3 eV can differ, since a flatter band nearby can outweigh that state.", "The rest of the states lies in shells that aren't named, such as most elements' outer s, or in no orbital, as between the atoms. Most metals' empty p shells aren't projected on, so their neighbours' counts and shares take in part of that weight.", "The remaining notes are on the crystal's structure and ground state.", "In a crystal of molecules, the gap in r²SCAN+rVV10 was typically 35 to 45% narrower than by G₀W₀ in our tests."], "structure": {"cell": {"a": 11.916, "b": 10.805, "c": 7.842, "beta": 98.01}, "sites": [["N", "8f", 0.1674, 0.1207, 0.1853], ["H", "8f", 0.0329, 0.3963, 0.9451], ["H", "8f", 0.094, 0.2111, 0.7917], ["H", "8f", 0.137, 0.0525, 0.5778], ["H", "8f", 0.1697, 0.427, 0.507], ["H", "8f", 0.2108, 0.292, 0.2881], ["V", "4e", 0, 0.1438, 0.25], ["C", "8f", 0.1166, 0.3932, 0.9065], ["C", "8f", 0.1501, 0.2893, 0.8221], ["C", "8f", 0.193, 0.4897, 0.9434], ["C", "8f", 0.1995, 0.0205, 0.1037], ["C", "8f", 0.2415, 0.2139, 0.2218], ["O", "8f", 0.0454, 0.2279, 0.4165], ["F", "4e", 0, 0.9741, 0.25]], "relaxed_in": "r²SCAN+rVV10", "starting_structure": "a measured one from the Crystallography Open Database"}, "values": {"filled_shells": {"N 2p": {"electrons_per_atom": 3.6, "centre_eV": -4.02, "lower_mark_eV": -9.3, "upper_mark_eV": -1.0}, "H 1s": {"electrons_per_atom": 0.7, "centre_eV": -5.23, "lower_mark_eV": -9.4, "upper_mark_eV": -2.3}, "V 3d": {"electrons_per_atom": 3.0, "centre_eV": -2.37, "lower_mark_eV": -4.1, "upper_mark_eV": -1.0}, "C 2p": {"electrons_per_atom": 2.9, "centre_eV": -4.21, "lower_mark_eV": -9.1, "upper_mark_eV": -0.6}, "O 2p": {"electrons_per_atom": 4.7, "centre_eV": -1.29, "lower_mark_eV": -2.7, "upper_mark_eV": -0.1}, "F 2p": {"electrons_per_atom": 5.6, "centre_eV": -2.94, "lower_mark_eV": -4.1, "upper_mark_eV": -1.5}}, "shares_within_0.3_eV_of_the_valence_band_top_percent": {"O 2p": 89, "C 2p": 7, "N 2p": 1, "the rest": 2}, "shares_within_0.3_eV_of_the_conduction_band_bottom_percent": {"V 3d": 54, "C 2p": 18, "O 2p": 17, "N 2p": 5, "F 2p": 2, "the rest": 2}, "shares_of_the_highest_filled_state_percent": {"O 2p": 88, "C 2p": 6, "N 2p": 2, "F 2p": 1, "the rest": 2}, "shares_of_the_lowest_empty_state_percent": {"V 3d": 63, "O 2p": 16, "C 2p": 11, "F 2p": 4, "N 2p": 3, "H 1s": 1, "the rest": 2}}, "ground_state": {"method": "r²SCAN+rVV10", "program": "our DFT code", "energy_above_hull_meV_per_atom": 210, "magnetic_order": "none"}, "notes_on_the_results": {"notes": ["The remaining notes are on the crystal's structure and ground state.", "Its volume ends 5% smaller than in the measured structure from which it began. The calculation leaves out thermal and zero-point expansion."]}, "run_times": {"this_property": ["Our DFT code, r²SCAN+rVV10 single point with density of states (52 atoms, 4×4×4 k-mesh, 7×7×7 k-mesh for the density of states): 51 s on 16 vCPUs (AMD EPYC)."]}}